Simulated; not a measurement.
{"what": "One Xe atom of 4 eV hits bare Pt(111), at 45° from the normal, as an ion from a plasma would", "aimed_at": "point 18 of an evenly scattered sequence, travelling at 322° from the x axis", "series": "Other records change one of the energy, the projectile, the angle, the aim and the surface.", "method": "Born–Oppenheimer dynamics on r²SCAN forces from plane-wave PAW DFT in VASP, at a cutoff of 400 eV, with the PAW files Pt and Xe_GW, the Γ point, Gaussian smearing of 0.2 eV and no dipole correction. Our script moved the atoms by velocity Verlet, with a varying time step. The slab was relaxed in r²SCAN, to forces of 0.02 eV/Å, and starts at rest, with no thermal or zero-point motion. The Xe arrives as a neutral atom with 4 eV far from the surface, and stands for an ion that has been neutralised on its way in. The atoms at the slab's back are on weak springs, with friction and a mass of at least 16 daltons, so that they take up the shock as a deep solid would. Atoms over 5.5 Å to the side of the first contact have a weaker friction, which takes up what would have spread sideways, unless the projectile has touched them or they're off their sites. Spin-polarised states are tried as atoms come loose, but only for H and for those with two or more unpaired electrons when free, and not always for fast ones, which can be taken out from 1 Å beyond a bond's length. If a trial's state is lower, and the atom or group that gains the moment is loose, that gets the difference back as motion, having been pulled back by too high a state. Otherwise the difference is lost. Whatever comes clear of the slab is taken out of the cell, and its energy is corrected for the rest of its way by calculating it and the slab apart. The run ends 60 fs after the last atom had 1 eV or was on its way out, or at a limit of time or steps. It goes on for up to 510 fs after the hardest collision while a halogen, or a projectile heavier than He, is driven in and most of the energy is potential, since it may then rebound. If a bond has changed, an atom other than H is over 2 Å from its place, or the slab has gained or lost an atom, it's then relaxed with its back held, which is a sudden quench.", "surface": "The slab was cut from the bulk crystal, with 5 atomic layers. The lowest 2 are held at the bulk's places. For this impact it was repeated sideways, to 2.33 times the area. The cell is Pt₁₄₀, over 187 Å², and 9.0 Å thick. Here only 28 atoms count as its back, and the rest are free.", "known_errors": "This is one trajectory, and no yield or mean. The first collision changes smoothly with the aim and the energy, but what leaves and what damage stays can change wholly with a shift of a few tenths of an Å, as a real surface's vibrations would bring. The surface is undamaged, where one under a plasma is soon disordered. The electrons stay in their ground state, so an ion's neutralisation energy and any heating of the electrons are left out. The usual cells' sizes and frictions were tested with the learned potential NEP89 and a ZBL repulsion, on 780 impacts of Ar at 25 to 75 eV on 13 surfaces, against cells of about 800 to 1,500 atoms, which for the amorphous ones were wider but no deeper. The projectile's fate was the same in 97%, and the energy that it kept differed by a mean 0.4% of the impact's. Where either cell lost an atom off its top, both lost as many in about 70%. The counts of broken bonds differed by 28% of their mean. In r²SCAN this method passed our check against measured scattering and trapping of noble gases on Pt and W, which doesn't test damage or sputtering. For Xe of 4 to 14 eV on Pt(111), the 89 of 96 trajectories that left at the measured angles lost a mean 47% of their energy, against 53% measured at 800 K (Rettner, Barker and Bethune, Phys. Rev. Lett. 67, 2183 (1991), read off a later replot). Their mean error was 11% of the loss, and 34% of its larger changes, of which 94% had the right sign. That met the mark that we had set beforehand. Of He atoms of 8, 15 and 25 eV on W(100), in a narrower cell of 64 atoms with the c(2×2) reconstruction, 0 of 32, 4 of 32, 9 of 32 weren't reflected, which a thin slab and a short run overstate, against 1%, 6%, 20% measured (van Gorkum and Kornelsen, Radiat. Eff. 52, 25 (1980)). That met the mark that we had set beforehand.", "depths": "Depths count down from the host's top, which is the highest atom of its own elements in the slab at rest, outside any loose molecule, and are negative above that. Bonds are judged by distance.", "first_atoms_near_the_line_of_flight_in_r²SCAN": [{"atom": "Pt", "depth_Å": 0.0, "off_the_line_by_Å": 1.09, "bonded_to": "9 Pt", "its_shortest_bond_Å": 2.77, "Bader_charge_e": -0.05}, {"atom": "Pt", "depth_Å": 0.0, "off_the_line_by_Å": 1.0, "bonded_to": "9 Pt", "its_shortest_bond_Å": 2.77, "Bader_charge_e": -0.05}, {"atom": "Pt", "depth_Å": 2.33, "off_the_line_by_Å": 1.77, "bonded_to": "12 Pt", "its_shortest_bond_Å": 2.77, "Bader_charge_e": 0.04}, {"atom": "Pt", "depth_Å": 2.33, "off_the_line_by_Å": 1.8, "bonded_to": "12 Pt", "its_shortest_bond_Å": 2.78, "Bader_charge_e": 0.04}], "outcome_in_r²SCAN": "The Xe is reflected, and keeps 2.29 eV (57.2% of its energy). Nothing else leaves within 449 fs. No bond is left broken or new.", "the_trajectory_in_r²SCAN": {"fs": 449, "steps": 80, "the_projectile's_greatest_depth_Å": -2.05, "its_closest_approaches_Å": {"Pt": 2.27}, "what_came_clear": [{"what": "Xe", "through": "the top", "clear_after_fs": 389, "kinetic_energy_far_away_eV": 2.29, "degrees_from_the_normal": 52, "turned_by_degrees": 84, "cost_of_the_rest_of_its_way_when_taken_out_eV": 0.04}], "greatest_kinetic_energy_of_one_of_the_slab's_atoms_eV": {"Pt": {"in_the_trajectory": 0.83, "from_a_head-on_collision_of_two_free_atoms": 3.85}}, "where_the_energy_is_at_the_end_eV": {"the_motion_of_all_that_left": 2.29, "the_motion_of_all_that_stayed": 0.57, "potential_energy": 0.75, "taken_up_by_friction": 0.4, "lost_by_the_total's_error": 0.0}, "some_steps": {"columns": ["fs", "the projectile's depth, Å", "its kinetic energy, eV", "its nearest atom, Å", "the slab's kinetic energy, eV", "the potential energy, eV"], "rows": [[1.3, -4.35, 4.05, "Pt 4.45", 0.0, -0.06], [27.2, -3.9, 4.09, "Pt 4.01", 0.0, -0.1], [53.7, -3.43, 4.11, "Pt 3.61", 0.0, -0.12], [80.2, -2.97, 4.02, "Pt 3.29", 0.0, -0.02], [107.4, -2.52, 3.64, "Pt 2.85", 0.01, 0.34], [136.6, -2.14, 2.49, "Pt 2.35", 0.13, 1.37], [148.6, -2.06, 1.79, "Pt 2.27", 0.39, 1.82], [178.6, -2.16, 1.93, "Pt 2.55", 0.99, 1.08], [214.6, -2.52, 2.28, "Pt 3.15", 0.58, 1.14], [250.6, -2.94, 2.4, "Pt 3.56", 0.58, 1.0], [322.6, -3.8, 2.38, "Pt 4.05", 0.8, 0.73], [358.6, -4.23, 2.35, "Pt 4.43", 0.89, 0.61], [400.6, null, null, null, 0.77, 0.68], [442.6, null, null, null, 0.6, 0.74]]}}, "the_hardest_collision": {"about": "The step with the greatest force on the projectile, before anything had left. Its potential energy counts from the slab at rest and the projectile far away, and is a single point in each method on r²SCAN's structures. ", "fs": 148.6, "depth_Å": -2.06, "nearest_atom": "Pt", "distance_Å": 2.27, "r²SCAN_force_eV_per_Å": 7.5, "the_projectile's_kinetic_energy_eV": 1.79, "potential_energy_eV": {"r²SCAN": 1.82, "r²SCAN+rVV10": 1.51, "PBEsol": 1.37, "RPBE": 2.57}, "the_methods'_spread": "1.20 eV, which is 30% of the impact's energy"}, "starting_structure": {"about": "36 atoms at and beneath the first contact, relaxed in r²SCAN. All places are in Cartesian Å, with x and y from the aim, and z from the host's top. The line of flight crosses x = y = 0 at z = 2.00.", "cell": [[14.422, 2.776, 0.0], [-9.615, 11.102, 0.0], [0.0, 0.0, 23.0]], "atoms": ["Pt 0.19 -0.82 0.00", "Pt -2.22 0.57 0.00", "Pt -2.21 3.35 0.00", "Pt 0.19 -3.59 0.00", "Pt 2.59 -2.21 0.00", "Pt -4.62 1.96 0.00", "Pt 2.59 3.35 0.00", "Pt -4.62 -3.59 0.00", "Pt -4.62 4.73 0.00", "Pt 5.00 1.96 0.00", "Pt 0.19 1.96 0.00", "Pt -2.21 -2.21 0.00", "Pt 2.59 0.57 0.00", "Pt -4.62 -0.82 0.00", "Pt 0.19 4.73 0.00", "Pt -2.21 -4.98 0.00", "Pt 5.00 -0.82 0.00", "Pt -0.61 0.57 -2.33", "Pt -0.61 -2.20 -2.33", "Pt -3.01 -0.81 -2.33", "Pt 1.79 -0.82 -2.33", "Pt -3.01 1.96 -2.33", "Pt 1.79 1.96 -2.33", "Pt -0.61 3.35 -2.33", "Pt -3.01 -3.59 -2.33", "Pt 1.79 -3.59 -2.33", "Pt -5.42 0.57 -2.33", "Pt 4.20 0.57 -2.33", "Pt -3.02 4.74 -2.33", "Pt 1.79 4.74 -2.33", "Pt -1.41 -0.81 -4.62", "Pt 0.99 0.57 -4.62", "Pt -1.41 1.96 -4.62", "Pt 0.99 -2.20 -4.62", "Pt -3.82 0.58 -4.62", "Pt 0.99 3.35 -4.62"]}, "run_times": ["r²SCAN relaxation in VASP (140 atoms): 4,048 s on 32 vCPUs (AMD EPYC).", "single points of a free atom or molecule in VASP, in several spin states (r²SCAN) (1 atoms): 139 s on 16 vCPUs (AMD EPYC).", "a leg of a r²SCAN trajectory in VASP (141 atoms): 9,890 s on 32 vCPUs (AMD EPYC).", "single points in VASP (r²SCAN, r²SCAN+rVV10, PBEsol, RPBE), 2 runs (140 to 141 atoms): 1,139 to 1,203 s each on 32 vCPUs (AMD EPYC, Intel Xeon).", "single points of a free atom or molecule in VASP, in several spin states (r²SCAN, r²SCAN+rVV10, PBEsol, RPBE) (1 atoms): 111 s on 16 vCPUs (AMD EPYC).", "r²SCAN single point in VASP, with Bader's charges by critic2 (140 atoms): 1,088 s on 32 vCPUs (Intel Xeon)."]}